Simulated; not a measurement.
{"formula": "MgAtBr", "space_group": "C2/m", "property": "relaxed structure and formation energy", "method": {"name": "r²SCAN+rVV10", "program": "our DFT code", "known_error": "On layered crystals in our tests, it missed measured formation enthalpies by 0.08 eV per atom and volumes by 1.9% on average."}, "notes": ["A learned potential took the relaxation's first steps, and DFT finished it. No distortion of lower symmetry was looked for, except any that an order of spins or orbitals brings, so the crystal may be unstable against one.", "The values with spin–orbit coupling rest on a further run, with no atom moved. All the others leave it out. In our tests on six compounds, our DFT code and VASP differed by 0.01 eV per atom on average in the coupling's effect on the formation energy.", "The hull is built from a list of measured and predicted phases of these elements, in the same method. Most of those were relaxed by a learned potential and then loosely by DFT, which in a few left the potential's cell as it was.", "Our list of phases has no other structure of this formula, so none was compared.", "Nearly all the compounds of At from which the hull is built are copies of like elements' compounds, so a missing competing phase is likelier than usual.", "Spin–orbit coupling, left out unless a result names it, is strong in At. In our r²SCAN tests it raised four astatides' formation energies by 0.2 eV per At atom, lowered KAtF₄'s by as much, and narrowed the astatides' gaps by up to 0.9 eV.", "Astatine has no stable isotope, so this crystal is radioactive.", "The gap in r²SCAN+rVV10 is typically 20 to 30% too narrow, by our tests.", "With spin–orbit coupling a gap in r²SCAN+rVV10 is usually too narrow, so it needn't be nearer the real one than the gap without."], "values": {"formation_energy_eV_per_atom": -1.316, "energy_above_hull_meV_per_atom": 18, "band_gap_eV": 3.24, "gap_is_direct": false, "least_direct_gap_eV": 3.29, "density_g_per_cm3": 5.41, "volume_Å3_per_atom": 32.17, "magnetic_order": "none", "formation_energy_with_spin_orbit_eV_per_atom": -1.241, "band_gap_with_spin_orbit_eV": 2.6, "least_direct_gap_with_spin_orbit_eV": 2.6, "dimensions_of_bonding": 2, "is_polar": false, "nearest_neighbours_Å": {"Mg–Br": 2.67, "Mg–At": 2.99}, "neighbours": {"Mg": "3 Br (1 at 2.67 and 2 at 2.72 Å) and 3 At (1 at 2.99 and 2 at 3.01 Å) [MgBr₃At₃ octahedron, angles 86 to 98°]", "At": "3 Mg (1 at 2.99 and 2 at 3.01 Å)", "Br": "3 Mg (1 at 2.67 and 2 at 2.72 Å)"}, "shortest_distances_of_other_pairs_Å": {"Mg–Mg": 3.92}, "lowest_mixture_of_other_formulas": [{"formula": "MgAt2", "space_group": "P-3m1", "share_of_atoms": 0.5, "formation_energy_eV_per_atom": -0.958, "structure_is_by_analogy": true}, {"formula": "MgBr2", "space_group": "P-3m1", "share_of_atoms": 0.5, "formation_energy_eV_per_atom": -1.71, "structure_is_from": "the Materials Project"}], "energy_above_that_mixture_meV_per_atom": 18}, "structure": {"cell": {"a": 14.638, "b": 4.096, "c": 6.951, "beta": 112.12}, "sites": [["Mg", "4i", 0.2504, 0, 0.2601], ["At", "4i", 0.1156, 0, 0.8123], ["Br", "4i", 0.3547, 0, 0.6687]], "relaxed_in": "r²SCAN+rVV10", "before_relaxation": {"source": "a guess, made by putting other elements into another crystal's structure, with its cell estimated from like compounds, by learned potentials and a fit to DFT's volumes", "space_group": "C2/m", "cell": {"a": 15.831, "b": 4.046, "c": 6.942, "beta": 113.27}, "sites": [["Mg", "4i", 0.2478, 0, 0.2644], ["At", "4i", 0.1269, 0, 0.8064], ["Br", "4i", 0.3478, 0, 0.6727]]}}, "notes_on_the_results": {"notes": ["Through its 3 Br, Mg shares edges with 2 Mg, and corners with 2 Mg (Mg–Br–Mg 98°). That count leaves out At.", "The strongest bonds, judged by their lengths, form layers, and the shortest contact between those is At–Br at 4.11 Å.", "The formation energy is relative to hcp Mg, solid At₂ (a calculated form, as the solid has never been made) and solid Br₂.", "The relaxed crystal is itself among the listed phases, one built by analogy with a form of MgIBr.", "No moments survive from a start with parallel spins.", "The band gap is indirect, from the zone-boundary point k = (1, 0, 0) to Γ. The least direct gap lies at Γ. Here k is in the reciprocal axes of the conventional cell."]}, "run_times": {"relaxation_and_ground_state": ["The learned potential PET-MAD, first guess at the structure, which DFT may not use (6 atoms): 14 s on 4 vCPUs (AMD EPYC).", "Our DFT code, r²SCAN+rVV10 single point, 2 runs (6 atoms): 8 s (36 k-points) and 18 s (48 k-points, spin-polarised) on 4 vCPUs (AMD EPYC).", "Our DFT code, r²SCAN+rVV10 relaxation, unconverged (6 atoms, 48 k-points, 31 steps): 3.9 min on 4 vCPUs (AMD EPYC).", "Our DFT code, r²SCAN+rVV10 relaxation (6 atoms, 48 k-points, 2 steps): 15 s on 4 vCPUs (AMD EPYC).", "Our DFT code, r²SCAN+rVV10 relaxation (6 atoms, 192 k-points, 17 steps): 1.7 min on 16 vCPUs (Intel Xeon).", "Our DFT code, r²SCAN+rVV10 single point with band energies, 2 runs (6 atoms, 48 k-points): 10 s (bands at 10 k-points) and 14 s (bands at 86 k-points) on 4 vCPUs (AMD EPYC).", "Our DFT code, r²SCAN+rVV10+SOC single point with band energies, 2 runs (6 atoms, 36 k-points): 24 s (bands at 11 k-points) and 2.2 min (with a search for the band edges over many further k-points) on 16 vCPUs (Intel Xeon).", "Together these used 90 vCPU-minutes."]}}